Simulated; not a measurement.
{"formula": "LaCo5", "space_group": "P6/mmm", "property": "magnetic moments under pressure", "method": {"name": "r²SCAN, from cells of slightly less and more volume with the shape and atoms relaxed, at 0 K", "program": "dft", "known_error": "In our tests of r²SCAN on three strongly magnetic metals, the net moment's fall with pressure was within 12% of the measured one in two of them, but three times too small in YFe₂, and in 29 crystals whose d ln m/d ln V was 1 or more, another meta-GGA found no magnetic order in half, and typically differed by a factor of two in the rest."}, "notes": ["The remaining notes are on the crystal's structure and ground state.", "A real form can lie above another if it is made at high pressure or temperature. DFT can also misrank two forms, as r²SCAN puts rutile above anatase, and hcp Co above bcc.", "r²SCAN puts the magnetic metals Cr, Fe and Co too low in energy beside many of their compounds, so one that has been made can seem unstable, most of all where that element is among its competing phases.", "r²SCAN can give a metal moments that are too large, or that the real one lacks, and can choose the wrong order."], "caution": "Some of these results are doubtful; see the notes after them.", "structure": {"cell": {"a": 5.142, "c": 3.844}, "sites": [["La", "1a", 0, 0, 0], ["Co", "2c", "1/3", "2/3", 0], ["Co", "3g", 0.5, 0, 0.5]], "relaxed_in": "r²SCAN", "starting_structure": "a measured one from the Crystallography Open Database"}, "values": {"hydrostatic_bulk_modulus_GPa": 122}, "measured": ["The measured bulk modulus is 104 GPa, fitted across a slight collapse near 10 GPa, at room temperature, by x-ray diffraction under pressure, on a powder (Stillwell et al., arXiv:1511.03192, 2015).", "A bulk modulus that is fitted to volumes under pressure depends on how fast the fit lets it rise with pressure, and can be off by several per cent. At room temperature it also tends to lie below its value at 0 K.", "Measured: bulk modulus 104 GPa (hexagonal CaCu5-type, powder, 300 K, angle-dispersive synchrotron x-ray diffraction in diamond anvil cell)."], "ground_state": {"method": "r²SCAN", "program": "dft", "energy_above_hull_meV_per_atom": 80, "magnetic_order": "ferromagnetic"}, "notes_on_the_results": {"notes": ["With 2% less and more volume (steps of 0.02 in ln V), and the shape and atoms relaxed, in the same magnetic order, the pressure changes by +2.51 and −2.35 GPa, which is a bulk modulus of 122 GPa. Each 1% of volume changes a by 0.43% and c by 0.13%.", "The integral of the spin density's size, which is 1.77 μB per atom, changes by −1.36% when squeezed and by +1.28% when stretched, so d ln m/d ln V is 0.66. The net moment changes by −0.119 and +0.108 μB per formula unit.", "Its elastic constants didn't settle whether the structure is mechanically stable, and these results are for it with its symmetry kept.", "The remaining notes are on the crystal's structure and ground state.", "Another structure of this formula, one from the Materials Project in space group Imma, lies 15 meV per atom below the crystal."]}, "run_times": {"this_property": ["r²SCAN relaxation in a fixed cell, 5 runs (6 atoms, 1,300 k-points, spin-polarised, 1 step): 26 to 36 s each on 16 vCPUs (AMD EPYC), summing to 2.7 min."]}}